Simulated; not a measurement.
{"formula": "NbNi8RhAl2", "space_group": "P4/mmm", "property": "optical response and colour of a metal", "method": {"name": "r²SCAN", "program": "dft", "known_error": "In our tests on 21 metals, its reflectance near 633 nm missed the measured one by 4 percentage points in the median, but by 19 to 28 in copper, TiN and AuAl₂, and in an earlier test by 38 in VN."}, "notes": ["The spectrum is that of independent particles, without local fields or spin–orbit coupling. The free electrons' damping isn't calculated, but taken as 0.1 eV. The transitions between bands are smeared by 0.1 eV, and their lifetimes, which would smooth peaks and dips, are left out.", "A reflectance is a flat surface's at normal incidence, and the colour is that of its mirror reflection in daylight. They and ε are means over polarisations. The film is free-standing and has that mean ε, and the sunlight is AM1.5G. The sphere is far smaller than the wavelength, and a value for a range is a mean over photon energy.", "These are the figures of the magnetic order that is given, and can change much with that order. The plasma energy and colour can be far off if the moments are false.", "The lowest plasmon is taken as the first energy at which ε₁ rises through zero with an ε₂ under 2, or under 5 if that zero is sharp. The strongest peak of energy loss can lie far higher. Over 8 eV ε₁ often grazes zero, so the plasmon can be many eV wide, and another zero could have counted. Its energy hasn't been tested against measurement."], "caution": "The crystal's structure or ground state is in some doubt; see the notes after the results.", "values": {"unscreened_plasma_energy_of_free_electrons_eV": 2.69, "least_unscreened_plasma_energy_over_polarisations_eV": 2.49, "polarisation_of_plasmon_and_onset": "across c", "lowest_plasmon_eV": 13.04, "interband_onset_eV": null, "reflectance_percent": {"450 nm": 59, "550 nm": 64, "633 nm": 67, "650 nm": 67}, "permittivity_at_633_nm": {"ε1": -9.1, "ε2": 34}, "interband_ε2": {"0.5 eV": 39, "0.75 eV": 49, "1 eV": 54, "1.25 eV": 59, "1.5 eV": 57, "2 eV": 33, "3 eV": 16, "5 eV": 7.7}, "plasmonic_quality_−ε1/ε2_at_633_nm": 0.27, "colour_CIELAB": {"L*": 84, "a*": 1, "b*": 5, "C*": 5}, "sunlight_absorbed_by_an_opaque_piece_percent": 35, "daylight_through_a_10_nm_film_percent": 15, "width_of_hyperbolic_range_eV": 0.0, "absorption_of_a_small_sphere_in_water_um2_per_um3": {"400 to 700 nm": 12, "700 to 1350 nm": 2.4}, "mean_interband_ε2_from_800_to_2500_nm": 53}, "structure": {"cell": {"a": 3.623, "c": 10.64}, "sites": [["Nb", "1a", 0, 0, 0], ["Ni", "2e", 0, 0.5, 0.5], ["Ni", "2h", 0.5, 0.5, 0.3404], ["Ni", "4i", 0, 0.5, 0.1792], ["Rh", "1c", 0.5, 0.5, 0], ["Al", "2g", 0, 0, 0.341]], "relaxed_in": "r²SCAN", "starting_structure": "a calculated one, made by putting other elements into a structure from the Materials Project or the Crystallography Open Database and relaxing it with the learned potential PET-OMat"}, "ground_state": {"method": "r²SCAN", "program": "dft", "energy_above_hull_meV_per_atom": 34, "magnetic_order": "ferromagnetic", "kind_of_order_is_decided_in_this_method": false}, "notes_on_the_results": {"notes": ["The free electrons' plasma energy is 2.69 eV (2.8 across c and 2.5 along c). The plasmon is given for light polarised across c, where the crystal conducts best. That polarisation's ε₁ first rises through zero at 0.35 eV, but with an ε₂ of 45 that is too damped to count as a plasmon. The lowest zero that is sharp, or has little loss, is the plasmon at 13.04 eV.", "Up to 8 eV, the mean ε₂ of the transitions between bands has a local peak of 60 at 1.3 eV. For light polarised across c, the ε₂ of the transitions between bands is already over 1 at 0.3 eV, the lowest energy that is looked at, so no onset is given. A clear window, in which it stays under 1 just above the plasmon, is looked for only where the plasmon lies under 5 eV.", "The absorption of a small sphere of it in water has no strong, clear peak between 0.5 and 5 eV, but rises to 67 μm² per μm³ by 5 eV. The sphere's plasmon needs ε₁ near −3.5 and a small ε₂.", "From 1.47 eV to 1.56 eV, ε₁ is negative for one polarisation and positive for another. But to count as hyperbolic it has to be larger in size than ε₂ in both, and no such range is 0.05 eV wide. Within that stretch it comes nearest at 1.50 eV, where ε is 4.0 + 57i across c and −3.5 + 58i along c.", "The remaining notes are on the crystal's structure and ground state.", "The magnetic order is undecided, since the lowest states are too close to rank with confidence. DFT often gives a metal weak moments that the real one lacks, so this one's may not be real."]}, "run_times": {"this_property": ["r²SCAN single point with independent-particle optics (12 atoms, 784 k-points, 196-point k-mesh for the optics, 189 bands, k·p interpolation between the k-points, spin-polarised): 71 s on 16 vCPUs (AMD EPYC)."]}}